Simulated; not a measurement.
{"property": "migration barrier, by several methods", "host": "SiO2", "host_structure": "α-quartz", "defect": "interstitial Cr", "charge": 2, "unpaired_electrons": 4, "definition": "The highest point of the lowest path that was found on which the guest can travel without end in at least one direction, counted from the defect's lowest form (a form is a relaxed local minimum), at a fixed charge and spin. As for diffusion in equilibrium, the path needn't pass through that form, though a guest that starts there has to get out of it first. The guest may take a host atom's site while that atom stays beside it (within 3.3 Å for the lowest form, unless the path has a lower one, and about 4.7 Å on the way, or 0.3 Å more in the larger cell). It leaves out the energy to form the defect, and any trapping at others. That path is r²SCAN's, for travel along [0 0 1]. A rough first look in r²SCAN tried the charges +3, +2, +1 and 0. This one was taken as the lowest of those over part of the gap. It needn't be the stable one at a given Fermi level.", "in_every_method": "The structures are r²SCAN's, in fixed supercells on the host's r²SCAN lattice, and the other methods' values are at those. A method shares the doubts of those that it builds on. There is no zero-point, thermal or spin–orbit term, and the two functionals have no added dispersion term. The number of unpaired electrons is held. A charged cell has a uniform background, and no correction, which would nearly cancel in a barrier.", "check_against_measurements": "The only measured barriers of interstitials in oxides were of H, Li and He in TiO₂, SnO₂ and In₂O₃. The methods agreed far better with each other than with those. The search can miss a lower form or path, which no later method would mend, and a measured barrier can include trapping or be along a harder direction.", "methods": [{"method": "r²SCAN", "program": "dft", "how": "Plane-wave PAW DFT, on the host's r²SCAN lattice, with the supercell fixed and all atoms free. Forms were relaxed from many starts and joined by climbing-image elastic bands, in r²SCAN at 420 eV, in 72 sites with one mean-value k-point. The search then went on from its low forms and hops in 243 sites with the Γ point. In all it took 92 relaxations and 45 bands in r²SCAN. r²SCAN's barrier is from single points on the deciding structures, at 520 eV with one mean-value k-point. Those runs were made earlier, and aren't among the times below.", "known_error": "It missed 5 measured barriers in oxides by 0.42 eV on average (at worst 1.16 too low).", "barrier_eV": 0.45}, {"method": "HSE06", "program": "dft", "how": "r²SCAN's value, plus the change from r²SCAN to HSE06 in self-consistent single points, in 72 sites at 520 eV with one mean-value k-point.", "known_error": "It missed 5 measured barriers in oxides by 0.44 eV on average (at worst 1.17 too low).", "barrier_eV": 0.44}, {"method": "RPA+ on r²SCAN's orbitals", "program": "dft", "how": "r²SCAN's value, plus the change from r²SCAN to exact exchange with random-phase correlation and a local short-range correction, evaluated once on r²SCAN's orbitals. That is for the whole cell of 72 sites at 500 eV, without the cores' correlation, at the one k-point (½, ½, 0).", "known_error": "It missed 5 measured barriers in oxides by 0.47 eV on average (at worst 1.16 too low). Another k-point moved its change by up to 0.24 eV in a test with a small gap, and by 0.03 or less in four others.", "barrier_eV": 0.44, "each_run_with_its_scf": ["9.9 minutes on 32 vCPUs, with 18 GiB", "10.7 minutes on 32 vCPUs, with 18 GiB"]}, {"method": "RPA+ on HSE06's orbitals", "program": "dft", "how": "HSE06's value, plus the change from HSE06 to exact exchange with random-phase correlation and a local short-range correction, evaluated once on HSE06's orbitals. That is for the whole cell of 72 sites at 500 eV, without the cores' correlation, at the one k-point (½, ½, 0).", "known_error": "It missed 5 measured barriers in oxides by 0.47 eV on average (at worst 1.16 too low). Other k-points moved its change by up to 0.05 eV in five hops in Si and Ge.", "barrier_eV": 0.45, "each_run_with_its_scf": ["13.8 minutes on 32 vCPUs, with 23 GiB", "13.2 minutes on 32 vCPUs, with 23 GiB"]}, {"method": "CCSD(T) embedded in RPA+", "program": "dft", "how": "The value in RPA+ on HSE06's orbitals, plus the change when coupled cluster with singles, doubles and perturbative triples replaces it for 44 electrons on and around 1 Cr and 4 O, in the same cell and at the same k-point. It keeps about 8 to 11 virtual natural orbitals for each occupied one, with an MP2 correction for more. The rest of the crystal stays in RPA+.", "known_error": "It missed 5 measured barriers in oxides by 0.46 eV on average (at worst 1.13 too low). A larger region or more virtual orbitals moved it by up to 0.03 eV in five simple closed-shell hops.", "barrier_eV": 0.47, "each_run_with_its_scf_and_rpa": ["32.3 minutes on 32 vCPUs, with 40 GiB", "32.0 minutes on 32 vCPUs, with 39 GiB"]}], "warnings_in_those_runs": {"correlation_precision": "With these settings, the correlated method runs partly below double precision."}, "structures": {"about": "r²SCAN's places in the smaller cell, in Å, of the atoms near the change, at the minimum and then at the saddle, where like atoms are paired by nearness. The saddle needn't lie beside the minimum, so the arrows needn't show a single hop, and an atom's periodic image may be nearer to the guest than the place that is shown. A star marks CCSD(T)'s region.", "unit_cell_ang": [[4.921, 0.0, 0.0], [-2.46, 4.262, 0.0], [0.0, 0.0, 5.416]], "supercell_ang": [[9.842, 0.0, 0.0], [-4.921, 8.523, 0.0], [0.0, 0.0, 10.833]], "atoms": ["Cr* 0.00 0.00 0.00 → -0.17 0.13 -0.90", "O* 0.02 -1.99 -0.27 → -0.02 -1.89 -0.37", "O* 0.02 1.99 0.27 → -0.06 1.93 0.03", "O* 1.04 1.01 -1.78 → 1.34 1.13 -1.82", "O* -1.80 -0.70 -1.46 → -2.00 -0.75 -1.42", "O 1.04 -1.00 1.77 → 1.02 -1.10 1.90", "O -1.81 0.70 1.46 → -1.82 0.65 1.41", "Si 1.12 2.42 -0.93 → 1.20 2.52 -0.90", "Si -1.48 -2.23 -0.97 → -1.55 -2.26 -0.90", "Si 1.12 -2.42 0.93 → 1.05 -2.33 0.87", "Si -1.48 2.23 0.97 → -1.49 2.15 0.90", "O 1.01 -1.16 -3.24 → 1.10 -1.04 -3.20", "Si 2.00 -0.05 -2.64 → 2.24 0.00 -2.69", "Si -2.77 -0.04 -2.64 → -2.91 -0.05 -2.66", "O -1.83 0.56 -3.79 → -1.83 0.54 -3.70"]}, "run_times": ["r²SCAN single point, in the DFT code, 2 runs (73 atoms): 12 s each on 16 vCPUs (AMD EPYC).", "HSE06 single point, in the DFT code, 2 runs (73 atoms): 47 to 55 s each on 16 vCPUs (AMD EPYC).", "RPA+ single point on r²SCAN's orbitals, in the DFT code, 2 runs (73 atoms): 599 to 640 s each on 32 vCPUs (AMD EPYC).", "RPA+ single point on HSE06's orbitals, in the DFT code, 2 runs (73 atoms): 796 to 830 s each on 32 vCPUs (AMD EPYC).", "CCSD(T) within RPA+ single point on HSE06's orbitals, in the DFT code, 2 runs (73 atoms): 1,922 to 1,938 s each on 32 vCPUs (AMD EPYC)."]}